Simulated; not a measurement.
{"series": "Exchange of H in HfH4 with a co-reactant, in the gas", "what_changes": "the co-reactant", "about": "These values are gathered from the members' own records, and the series may have further members that aren't given here. A pair of members is compared in the methods that have both. The methods disagree on it if two put it in opposite orders, each by more than any stated margin, and it's otherwise too close to tell if one is within that margin. Signs are counted likewise. A percentage is null where the mean size is within the margin. Agreement between methods doesn't show that they're right.", "quantities": [{"quantity": "the reaction's enthalpy at 298 K, in kJ/mol", "methods_and_checks": ["Single points, in Gaussian bases, on PBE0-D3(BJ) structures, with shared vibrational and spin–orbit terms. CCSD(T) is in a triple-zeta basis, with MP2's correction to quadruple zeta. A member may never have been made. The check that follows covers only the members that are marked as within it. On 30 measured exchange enthalpies (nearly all the mean, per ligand, of replacing all of a centre's halides, methyls or hydrides with HF or water), ωB97M-V is off by a mean of 5 kJ/mol (11%), and passes the marks that were set beforehand."], "members": [{"member": "HF, which leaves F on the centre and gives H–H", "note": "It's within the check.", "ωB97M-V": -244.0, "PBE0-D3(BJ)": -239.0, "r²SCAN-D4": -257.5, "ωB97M(2)": -248.8, "CCSD(T)": -253.3}, {"member": "NH3, which leaves NH2 on the centre and gives H–H", "ωB97M-V": -132.7, "PBE0-D3(BJ)": -131.7, "r²SCAN-D4": -143.2, "ωB97M(2)": -138.4, "CCSD(T)": -140.5}, {"member": "H2O, which leaves OH on the centre and gives H–H", "ωB97M-V": -206.4, "PBE0-D3(BJ)": -201.1, "r²SCAN-D4": -216.1, "ωB97M(2)": -212.8, "CCSD(T)": -217.3}, {"member": "H2S, which leaves SH on the centre and gives H–H", "ωB97M-V": -138.4, "PBE0-D3(BJ)": -142.9, "r²SCAN-D4": -152.2, "ωB97M(2)": -145.5, "CCSD(T)": -146.8}], "agreement": {"margin": 4.0, "all methods": {"on_each_member's_sign": {"agree": 4, "disagree": 0}, "on_each_pair's_order": {"agree": 6, "disagree": 0}}, "PBE0-D3(BJ) against ωB97M-V": {"on_each_member's_sign": {"agree": 4, "disagree": 0}, "on_each_pair's_order": {"agree": 6, "disagree": 0}, "mean_difference": 1.7, "mean_absolute_difference_as_percent_of_the_mean_size": 2.2, "mean_absolute_difference_in_changes_between_members_as_percent_of_their_mean_size": 8.3}, "r²SCAN-D4 against ωB97M-V": {"on_each_member's_sign": {"agree": 4, "disagree": 0}, "on_each_pair's_order": {"agree": 6, "disagree": 0}, "mean_difference": -11.9, "mean_absolute_difference_as_percent_of_the_mean_size": 6.6, "mean_absolute_difference_in_changes_between_members_as_percent_of_their_mean_size": 3.8}, "ωB97M(2) against ωB97M-V": {"on_each_member's_sign": {"agree": 4, "disagree": 0}, "on_each_pair's_order": {"agree": 6, "disagree": 0}, "mean_difference": -6.0, "mean_absolute_difference_as_percent_of_the_mean_size": 3.3, "mean_absolute_difference_in_changes_between_members_as_percent_of_their_mean_size": 1.9}, "CCSD(T) against ωB97M-V": {"on_each_member's_sign": {"agree": 4, "disagree": 0}, "on_each_pair's_order": {"agree": 6, "disagree": 0}, "mean_difference": -9.1, "mean_absolute_difference_as_percent_of_the_mean_size": 5.0, "mean_absolute_difference_in_changes_between_members_as_percent_of_their_mean_size": 2.5}}}, {"quantity": "the saddle point's enthalpy over the separate reactants at 298 K, in kJ/mol", "methods_and_checks": ["Single points, in Gaussian bases, on PBE0-D3(BJ) structures, with shared vibrational and spin–orbit terms. CCSD(T) is in a triple-zeta basis, with MP2's correction to quadruple zeta. A member may never have been made. The check that follows covers only the members that are marked as within it. A check on 9 measured activation energies (of β-hydride elimination from alkyls of B, Al and Ga, and of the decay of SiH4, Si2H6 and GeH4) missed its marks, as only 5 gave a saddle in PBE0. With ωB97M-V added for such saddles, 9 of the same cases give one, and ωB97M-V is off by a mean of 10 kJ/mol (6.3%), and most on Si2H6, whose saddle lies under its products. Its changes between like molecules are 83% off, and too few are clear for a verdict. Any complex of the two reactants isn't calculated here. Where a Lewis acid meets a base such as NH3 or H2O, the barrier from their complex can be higher by 100 kJ/mol or more."], "members": [{"member": "NH3, which leaves NH2 on the centre and gives H–H", "note": "The saddle lies below the separate reactants, which first bind to each other.", "ωB97M-V": -18.1, "PBE0-D3(BJ)": -33.4, "r²SCAN-D4": -41.5, "ωB97M(2)": -23.9, "CCSD(T)": -21.6}, {"member": "H2O, which leaves OH on the centre and gives H–H", "note": "The saddle lies below the separate reactants, which first bind to each other.", "ωB97M-V": -51.8, "PBE0-D3(BJ)": -60.4, "r²SCAN-D4": -70.8, "ωB97M(2)": -55.9, "CCSD(T)": -53.6}, {"member": "H2S, which leaves SH on the centre and gives H–H", "note": "The saddle lies below the separate reactants, which first bind to each other.", "ωB97M-V": -20.9, "PBE0-D3(BJ)": -36.3, "r²SCAN-D4": -40.5, "ωB97M(2)": -24.9, "CCSD(T)": -23.6}], "agreement": {"margin": 4.0, "all methods": {"on_each_member's_sign": {"agree": 3, "disagree": 0}, "on_each_pair's_order": {"agree": 2, "disagree": 0, "too_close_to_tell": 1}}, "PBE0-D3(BJ) against ωB97M-V": {"on_each_member's_sign": {"agree": 3, "disagree": 0}, "on_each_pair's_order": {"agree": 2, "disagree": 0, "too_close_to_tell": 1}, "mean_difference": -13.1, "mean_absolute_difference_as_percent_of_the_mean_size": 43.3, "mean_absolute_difference_in_changes_between_members_as_percent_of_their_mean_size": 20.2}, "r²SCAN-D4 against ωB97M-V": {"on_each_member's_sign": {"agree": 3, "disagree": 0}, "on_each_pair's_order": {"agree": 2, "disagree": 0, "too_close_to_tell": 1}, "mean_difference": -20.7, "mean_absolute_difference_as_percent_of_the_mean_size": 68.3, "mean_absolute_difference_in_changes_between_members_as_percent_of_their_mean_size": 13.1}, "ωB97M(2) against ωB97M-V": {"on_each_member's_sign": {"agree": 3, "disagree": 0}, "on_each_pair's_order": {"agree": 2, "disagree": 0, "too_close_to_tell": 1}, "mean_difference": -4.63, "mean_absolute_difference_as_percent_of_the_mean_size": 15.3, "mean_absolute_difference_in_changes_between_members_as_percent_of_their_mean_size": 5.3}, "CCSD(T) against ωB97M-V": {"on_each_member's_sign": {"agree": 3, "disagree": 0}, "on_each_pair's_order": {"agree": 2, "disagree": 0, "too_close_to_tell": 1}, "mean_difference": -2.67, "mean_absolute_difference_as_percent_of_the_mean_size": 8.8, "mean_absolute_difference_in_changes_between_members_as_percent_of_their_mean_size": 5.0}}}]}